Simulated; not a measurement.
{"formula": "Rb5TaS4F2", "space_group": "Amm2", "property": "orbital make-up of the electronic states", "method": {"name": "r²SCAN+rVV10, with Löwdin's projections of the states", "program": "our DFT code", "known_error": "In our tests on 61 crystals, our DFT code and VASP agreed within 0.05 eV on a centre and 1 point on a share nine times in ten, but another choice of orbitals often changes a share by 10 to 60% of itself, and typically moves a centre by 0.1 eV, or by 0.3 for an early metal's d and 0.7 for a metal's p."}, "notes": ["Our DFT code projects the states on free atoms' orbitals, made orthogonal by Löwdin's method, and our own script averages over energy, so counts and shares are approximate.", "A shell's centre is the mean energy of the middle 80% of its filled states, over all its element's atoms, and its marks are the means around their 10% and 90% points. Its count includes its share of the bonds, so a formally empty shell has one too.", "What a shell has below the lowest energy that is counted, as in the 2s bands of N, O and F, is left out, so its count can be short.", "Energies are from the valence-band top, and states are counted down to −12 eV, or −17 for Rb 4p. A shell may have gaps between its marks, so its centre is a mean and needn't be a level. Weight in a distant band can pull a mark far out, and the centre too.", "The shares of the highest filled and the lowest empty state are means over any states that are degenerate with them. Those within 0.3 eV can differ, since a flatter band nearby can outweigh that state.", "The rest of the states lies in shells that aren't named, such as most elements' outer s, or in no orbital, as between the atoms. Most metals' empty p shells aren't projected on, so their neighbours' counts and shares take in part of that weight.", "These states are calculated without spin–orbit coupling, which would split Rb 4p and Ta 5d.", "The remaining notes are on the crystal's structure and ground state.", "The gap in r²SCAN+rVV10 is typically 20 to 30% too narrow, by our tests."], "values": {"filled_shells": {"Rb 4p": {"electrons_per_atom": 6.0, "centre_eV": -9.81, "lower_mark_eV": -10.1, "upper_mark_eV": -9.6}, "Ta 5d": {"electrons_per_atom": 3.6, "centre_eV": -2.19, "lower_mark_eV": -8.0, "upper_mark_eV": -1.8}, "S 3p": {"electrons_per_atom": 4.9, "centre_eV": -1.22, "lower_mark_eV": -2.3, "upper_mark_eV": -0.1}, "F 2p": {"electrons_per_atom": 5.9, "centre_eV": -2.56, "lower_mark_eV": -2.7, "upper_mark_eV": -2.4}}, "shares_within_0.3_eV_of_the_valence_band_top_percent": {"S 3p": 97, "the rest": 3}, "shares_within_0.3_eV_of_the_conduction_band_bottom_percent": {"Ta 5d": 57, "S 3p": 23, "the rest": 20}, "shares_of_the_highest_filled_state_percent": {"S 3p": 98, "the rest": 2}, "shares_of_the_lowest_empty_state_percent": {"Ta 5d": 60, "S 3p": 18, "the rest": 22}}, "structure": {"cell": {"a": 8.475, "b": 12.15, "c": 7.314}, "sites": [["Rb", "2a", 0, 0, 0], ["Rb", "8f", 0.2251, 0.2039, 0.3928], ["Ta", "2b", 0.5, 0, 0.8832], ["S", "4c", 0.2793, 0, 0.7039], ["S", "4e", 0.5, 0.1481, 0.0726], ["F", "4d", 0, 0.2054, 0.1263]], "relaxed_in": "r²SCAN+rVV10", "starting_structure": "a calculated one from the Alexandria database"}, "ground_state": {"method": "r²SCAN+rVV10", "program": "our DFT code", "energy_above_hull_meV_per_atom": 67, "magnetic_order": "none"}, "notes_on_the_results": {"notes": ["The highest energy at which Rb 4p holds most of the states is −9.49 eV, and the next band begins 6.70 eV above that."]}, "run_times": {"this_property": ["Our DFT code, r²SCAN+rVV10 single point with density of states (12 atoms, 48 k-points, 567-point k-mesh for the density of states): 43 s on 16 vCPUs (Intel Xeon)."]}}